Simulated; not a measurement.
{"formula": "Er3CuSiS7", "space_group": "P6_3", "property": "Bader charges", "method": {"name": "r²SCAN, with Bader's analysis of the density", "program": "our DFT code", "known_error": "In our tests on ten compounds of lanthanides with 4f in the core, our DFT code's charge on the lanthanide was 0.03 to 0.08 e higher than VASP's, and no other element's differed by more."}, "notes": ["Sites are numbered by element in the order of the structure's list, and are given only where an element's atoms differ by 0.05 e or more.", "A Bader charge is not an oxidation state: in a salt it's usually smaller, and in an alloy it also counts how the atoms share the space.", "Our own script averages the atoms' charges, and gives any maximum of the density on a bond between two like atoms of a non-metal or metalloid to those atoms.", "The remaining notes are on the crystal's structure and ground state.", "Er is calculated as trivalent, with its 4f electrons held in the core, so their moment and levels are left out. Its PAW file is pslibrary's, regenerated with an added f projector that was set by agreement with VASP.", "r²SCAN puts Cu's and Ag's filled d levels too high, so such a compound's gap is typically 0.6 to 1.1 eV too narrow, and can close."], "structure": {"cell": {"a": 9.769, "c": 5.693}, "sites": [["Er", "6c", 0.1323, 0.358, 0], ["Cu", "2a", 0, 0, 0.4436], ["Si", "2b", "1/3", "2/3", 0.5891], ["S", "2b", "1/3", "2/3", 0.2196], ["S", "6c", 0.0982, 0.259, 0.4634], ["S", "6c", 0.1048, 0.581, 0.7393]], "relaxed_in": "r²SCAN", "starting_structure": "a calculated one from the Materials Project"}, "values": {"mean_charges_e": {"Er": 1.99, "Cu": 0.37, "Si": 2.71, "S": -1.29}, "charges_of_unlike_sites_e": {"S1": -1.39, "S2": -1.2, "S3": -1.35}, "mean_basin_volumes_Å3": {"Er": 14.8, "Cu": 12.5, "Si": 5.3, "S": 24.7}}, "ground_state": {"method": "r²SCAN", "program": "our DFT code", "energy_above_hull_meV_per_atom": 0, "magnetic_order_without_4f_moments": "none"}, "run_times": {"this_property": ["Our DFT code, r²SCAN single point with Bader charges (24 atoms, 112 k-points): 16 s on 16 vCPUs (AMD EPYC)."]}}